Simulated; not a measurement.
{"formula": "SrRu2O6", "space_group": "P6_3/mcm", "property": "surface energy and band edges", "of": {"face": "(0 0 0 1)", "termination": "half a plane of Sr, with 3 O at 1.60 Å beneath it as cut"}, "method": {"name": "r²SCAN on a slab, with HSE06 for the band edges that are marked so", "program": "dft", "known_error": "Magnets with a gap are untested, and on ten faces of other crystals ionisation energies were on average 0.8 eV too low in r²SCAN and 0.4 eV off in HSE06, and up to 1.7 and 1.1 too low."}, "notes": ["The slab was started in the crystal's magnetic order, and no other was tried at the face.", "The band edges are the crystal's own, and leave out the face's states in the gap.", "The moments are sizes, for each element's outermost atoms, however deep those lie. Each is within a sphere whose radius is about 0.4 of its atom's shortest bond, so a change in that bond at the face changes the value by that alone.", "The cut leaves half of one plane on each side, and a face that ends in a whole plane can have very different values.", "The cut breaks 12.8 Sr–O (2.53 Å) bonds per nm², for the two new faces together.", "The slab's atoms weren't shaken in DFT, so any distortion that orders the orbitals at the face may have been missed. In our tests with a U on six faces whose ions have a choice of orbitals, shaking lowered two surface energies, by 12 and 23%.", "The slab is bare and stoichiometric. A learned potential (PET-OMat) chose its cut and starting positions, from which r²SCAN relaxed it, with its middle held. A reconstruction may have been missed.", "The remaining notes are on the crystal's structure and ground state.", "r²SCAN can choose the wrong magnetic order, or give one to a crystal that really has none."], "caution": "The crystal's structure or ground state is in some doubt; see the notes after the results.", "structure": {"cell": {"a": 5.203, "c": 10.598}, "sites": [["Sr", "2a", 0, 0, 0.25], ["Ru", "4d", "1/3", "2/3", 0], ["O", "12k", 0.3779, 0, 0.0994]], "relaxed_in": "r²SCAN", "starting_structure": "a calculated one from the Open Quantum Materials Database", "slab": {"atoms": 72, "thickness_A": 21.2, "surface_cell": {"a": 5.2, "b": 9.01, "gamma": 90.0}}}, "values": {"surface_energy_J_per_m2": 0.87, "ionisation_energy_eV": 3.68, "electron_affinity_eV": 2.62, "ionisation_energy_hse06_eV": 4.64, "electron_affinity_hse06_eV": 2.3, "gap_at_face_eV": 0.9, "filled_surface_states_above_valence_top_eV": 0.16, "tensile_surface_stress_averaged_over_directions_N_per_m": -1.1, "outer_atoms_move_out_from_slab_middle_A": {"Sr": -0.51}, "moment_within_spheres_of_topmost_atoms_μB": {"Ru": 1.34}, "their_moment_within_spheres_in_the_crystal_μB": {"Ru": 1.41}}, "ground_state": {"method": "r²SCAN", "program": "dft", "energy_above_hull_meV_per_atom": 0, "magnetic_order": "antiferromagnetic"}, "notes_on_the_results": {"notes": ["The remaining notes are on the crystal's structure and ground state.", "Without a U, the gap in r²SCAN of a compound with moments on an open d shell can be several times too narrow.", "The ground state leaves out spin–orbit coupling, which is strong on Ru, and can change or remove the moments, and with them the order and any gap."]}, "run_times": {"this_property": ["The learned potential PET-OMat, first guess at the structure, which DFT may not use (18 atoms): 8 s on 4 vCPUs (AMD EPYC).", "The learned potential PET-OMat, screening and relaxations of candidate slabs, 4 runs: from 64 s (at most 96 atoms, 1 face) to 7.0 min (at most 96 atoms, 10 faces) on 16 vCPUs (AMD EPYC), summing to 14 min.", "r²SCAN relaxation in a fixed cell, 8 runs (spin-polarised, cell with vacuum): from 49 s (36 atoms, 8 k-points, 6 steps) to 5.4 min (108 atoms, 10 k-points, 8 steps) on 16 vCPUs (AMD EPYC), summing to 21 min.", "r²SCAN single point, 14 runs (spin-polarised): from 24 s (36 atoms, 8 k-points, cell with vacuum) to 3.6 min (108 atoms, 18 k-points, cell with vacuum) on 16 vCPUs (AMD EPYC), summing to 20 min.", "r²SCAN single point, 2 runs (18 atoms, spin-polarised): 78 s (144 k-points) and 2.3 min (180 k-points) on 4 vCPUs (AMD EPYC).", "r²SCAN single point with band energies, 4 runs (spin-polarised, cell with vacuum): from 4.2 min (90 atoms, 18 k-points, bands at 18 k-points) to 8.1 min (108 atoms, 18 k-points, bands at 18 k-points) on 16 vCPUs (AMD EPYC), summing to 24 min.", "r²SCAN single point with band energies (18 atoms, 32 k-points, bands at 1 k-point, spin-polarised): 18 s on 4 vCPUs (AMD EPYC).", "HSE06 single point with band energies (18 atoms, 32 k-points, bands at 1 k-point, spin-polarised): 52 s on 16 vCPUs (AMD EPYC).", "HSE06 single point, 4 runs (8 k-points, spin-polarised, cell with vacuum): from 2.8 min (36 atoms) to 14 min (72 atoms) on 16 vCPUs (AMD EPYC), summing to 30 min.", "Together these used 30 vCPU-hours.", "These runs were for 4 cuts of its faces together."]}}